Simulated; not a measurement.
{"formula": "C20H26N4O6", "space_group": "P-1", "property": "effective masses", "method": {"name": "r²SCAN+rVV10 without spin–orbit coupling or phonons, as the bare bands' conductivity masses, averaged over each edge's carriers at 300 K", "program": "The DFT code and BoltzTraP2 26.3.1"}, "notes": ["A carrier's mass is the harmonic mean over directions.", "The distance to the next band is the least at one k-point, among the states within 0.1 eV of the edge.", "Values are capped at 50 mₑ. A heavier mass is only rough, and the interpolation's noise can make it far too light.", "Coordinates of k are in the reciprocal axes of the conventional cell.", "The remaining notes are on the crystal's structure and ground state.", "In a crystal of molecules, the gap in r²SCAN+rVV10 was typically 35 to 45% narrower than by G₀W₀ in our tests."], "structure": {"cell": {"a": 4.867, "b": 9.964, "c": 10.482, "alpha": 89.85, "beta": 74.47, "gamma": 86.27}, "sites": [["C", "2i", 0.0089, 0.2576, 0.2845], ["C", "2i", 0.0721, 0.1391, 0.3455], ["C", "2i", 0.0978, 0.3781, 0.3218], ["C", "2i", 0.1598, 0.7525, 0.8155], ["C", "2i", 0.2168, 0.1411, 0.443], ["C", "2i", 0.2437, 0.3799, 0.4194], ["C", "2i", 0.302, 0.2621, 0.4811], ["C", "2i", 0.2908, 0.784, 0.2043], ["C", "2i", 0.4754, 0.329, 0.8481], ["C", "2i", 0.4856, 0.0497, 0.9463], ["H", "2i", 0.0407, 0.3817, 0.046], ["H", "2i", 0.0052, 0.0449, 0.3158], ["H", "2i", 0.0513, 0.4723, 0.2773], ["H", "2i", 0.0703, 0.8362, 0.8839], ["H", "2i", 0.0828, 0.7404, 0.2334], ["H", "2i", 0.0993, 0.9089, 0.0794], ["H", "2i", 0.2383, 0.542, 0.837], ["H", "2i", 0.3076, 0.6385, 0.953], ["H", "2i", 0.2635, 0.0478, 0.4889], ["H", "2i", 0.3117, 0.4747, 0.4465], ["H", "2i", 0.3806, 0.7725, 0.7663], ["H", "2i", 0.3297, 0.8286, 0.2925], ["H", "2i", 0.4119, 0.2658, 0.5582], ["O", "2i", 0.2623, 0.0666, 0.9119], ["O", "2i", 0.369, 0.3877, 0.7652], ["O", "2i", 0.4109, 0.357, 0.9706], ["N", "2i", 0.1656, 0.6298, 0.8949], ["N", "2i", 0.283, 0.8847, 0.1059]], "relaxed_in": "r²SCAN+rVV10", "starting_structure": "a measured one from the Crystallography Open Database"}, "values": {"electron_mass_mₑ": 5.5, "electron_masses_by_direction_mₑ": {"along a": 1.9, "normal to the ab plane": "over 50", "normal to the ac plane": "over 50"}, "electron_density_of_states_mass_mₑ": 7.1, "effective_density_of_conduction_states_at_300_K_per_cm3": 4.8e+20, "conduction_bottom_at": "zone-boundary point k = (0, 0, 0.5)", "distance_to_the_next_conduction_band_eV": 0.94, "hole_mass_mₑ": 4.6, "hole_masses_by_direction_mₑ": {"along a": 1.6, "at 11° from [01−1]": "over 50", "at 10° from [1−1−1]": "over 50"}, "hole_density_of_states_mass_mₑ": 8.9, "effective_density_of_valence_states_at_300_K_per_cm3": 6.7e+20, "valence_top_at": "zone-boundary point k = (0.5, 0, 0.5)", "distance_to_the_next_valence_band_eV": 0.0}, "ground_state": {"method": "r²SCAN+rVV10", "program": "dft", "energy_above_hull_meV_per_atom": 137, "magnetic_order": "none"}, "notes_on_the_results": {"notes": ["Electrons, whose edge lies at the zone-boundary point k = (0, 0, 0.5): 1.87 mₑ along a, 110 normal to the ab plane and 1500 normal to the ac plane, with a harmonic mean of 5.51. Their density-of-states mass, with all bands and valleys, is 7.11 mₑ. At the edge's own wavevector, the next band lies 0.99 eV higher. Among the states within 0.1 eV of the edge, that vertical distance falls to about 0.94 eV.", "Holes, whose edge lies at the zone-boundary point k = (0.5, 0, 0.5): 1.62 mₑ along a, 54 at 11° from [01−1] and 75 at 10° from [1−1−1], with a harmonic mean of 4.63. Their density-of-states mass, with all bands and valleys, is 8.92 mₑ. At the edge's own wavevector, the next band lies 0.01 eV lower. Among the states within 0.1 eV of the edge, that vertical distance falls to zero.", "The remaining notes are on the crystal's structure and ground state.", "Its volume ends 8% smaller than in the measured structure from which it began. The calculation leaves out thermal and zero-point expansion."], "on_the_method": {"known_error": "We have no test on crystals of molecules or on bands as narrow as its electrons' and holes', whose masses depend strongly on the functional, and whose real carriers often hop as small polarons."}}, "run_times": {"this_property": ["r²SCAN+rVV10 single point with band energies, 6 runs (56 atoms, 20 k-points): from 7 s (bands at 1 k-point) to 56 s (bands at 320 k-points) on 16 vCPUs, summing to 2.8 min.", "BoltzTraP2, band interpolation and Boltzmann transport (56 atoms, 8 bands, 326 irreducible k-points): 5 s on 4 vCPUs (Intel Xeon).", "Together these used 46 vCPU-minutes."]}}